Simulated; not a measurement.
{"material": "amorphous SiO₂/largely crystalline HfO₂ with an oxide layer of 50% In and 50% Sn", "family": "dipole layers between amorphous silica and largely crystalline hafnia", "design": {"dopant": "Sn", "codopant": "In", "share": 50}, "added_cations_1e14_per_cm2": {"In": 3.63, "Sn": 3.63}, "method": "Learned potentials made this structure. NEP89 quenched the two films, and PET-MAD relaxed them, and then, with every mass set to 25 u, melted the middle of the stack at 5000 K, held it at 3200 K for 4.5 ps, cooled it to 1400 K in 9 ps and then to 100 K, and relaxed it. r²SCAN at 500 eV (PAW, Γ point, dipole correction) then relaxed it for up to 12 steps, towards 0.12 eV/Å. Atoms tagged 0 stayed where the potentials put them, and those tagged 2 moved as one body. The undoped stacks' and crystalline oxides' values were calculated beforehand in the DFT code, with the same PAW files. A threshold shift is the vacuum step of a blank, which is the same stack with a layer of HfO₂, less this stack's.", "check_against_measurements": "This method missed its check: for six elements, differences between mean shifts were 0.32 V off, where 0.25 was allowed and predicting no change gives 0.44. That supports a large change's direction, and not its size. The other quantities are unchecked. No measured shift was compared for In. No measured shift was compared for Sn.", "limits": "There is no silicon channel, gate metal or fixed charge, and the layer was put at the interface by hand. The potentials have no explicit long-range electrostatics. PET-MAD's energies favour large dipoles more than r²SCAN's do, so it probably exaggerates differences between layers. The slab's free faces can set its gap. The melt's height is fixed by an assumed volume for each oxide, which the added thickness mostly repeats.", "note": "This is one small glass. Its step scatters from glass to glass by 0.6 to 1.2 V, depending on the layer, so only the mean of many is a prediction. A state's shares are as the DFT code divides it among the atoms, and another division would give other shares.", "zero_of_the_shifts": "The blank only adds HfO₂ to HfO₂, which should shift nothing, yet its vacuum step lies 0.26 ± 0.05 V from that of the stack with no layer, for an unknown cause. So the zero of these shifts is unsure by about that much, and those from the blank were mostly more negative than the measured ones. This layer's mean shift is negative from the blank and positive from the stack with no layer, so the calculation doesn't show which way it moves a threshold.", "threshold_shift_of_all_cells_V": {"mean": -0.106, "standard_error": 0.069, "cells": 125, "mean_from_the_stack_with_no_layer": 0.149}, "r2SCAN": {"vacuum_step_hafnia_less_silica_eV": -0.836, "slab_gap_eV": 2.926, "highest_filled_state_shares": {"Si": 0.0, "O": 0.95, "Hf": 0.04, "Sn": 0.0, "In": 0.0}, "lowest_empty_state_shares": {"Si": 0.05, "O": 0.57, "Hf": 0.02, "Sn": 0.14, "In": 0.21}, "threshold_shift_V": -1.139, "largest_force_left_eV_per_angstrom": 0.116, "dopants": {"In": {"effective_coordination_number": 5.08, "oxygen_bond_angstrom": 2.139, "share_of_its_oxygens_on_Si": 0.63, "share_of_its_oxygens_on_Hf": 0.47}, "Sn": {"effective_coordination_number": 5.09, "oxygen_bond_angstrom": 2.027, "share_of_its_oxygens_on_Si": 0.33, "share_of_its_oxygens_on_Hf": 0.61}}, "Si_O_Si_bridges": 38, "oxygens_on_one_Si": 20, "O_O_bonds": 0}, "structure_from_the_learned_potentials": {"cell_angstrom": [10.5, 10.5, 29.0], "elements": "Si Si O O O Si O Si Si O O Si O O Si O O O O O O Si O O Si Si Si Si O O O Si O O O O Si O Si O O O O O Si O O O Si O O Si O Si O O Si O O O Si O Si O O O O O Si O Si O O O O Hf O Hf O Hf O O Hf O Hf Hf O O Hf O O O Hf O Hf O Hf O O O Hf O Hf O Hf Hf O Hf O O O O O O O O O O O O Hf O O O O Hf Hf O O Hf O O O Hf Hf Hf O Hf O O Hf O O O O O Sn Sn O O O In O O O In O O In O In O O Sn O Sn", "tags": "0110110001000111101101101011110110011101111111001001001110100000110001002121111122221222211212122111112211122121112121212212121212222122211122111111111111111111111111", "positions_angstrom": [[5.265, 9.789, 6.152], [7.506, 5.822, 9.24], [7.736, 2.616, 18.588], [4.364, 3.748, 6.556], [8.528, 5.137, 10.326], [9.141, 3.021, 19.276], [2.082, 4.79, 7.207], [4.171, 7.804, 8.165], [0.012, 1.104, 6.878], [6.397, 6.476, 15.611], [4.382, 6.175, 7.884], [0.307, 8.926, 5.887], [2.952, 1.602, 7.361], [1.138, 8.744, 10.629], [10.299, 7.891, 10.881], [7.531, 2.616, 13.304], [9.75, 6.717, 14.47], [5.263, 8.869, 7.529], [0.244, 6.361, 10.652], [0.154, 3.838, 11.387], [6.665, 4.502, 8.677], [5.919, 7.952, 15.253], [1.808, 2.924, 9.098], [0.81, 10.486, 5.99], [1.153, 3.498, 12.653], [8.231, 9.89, 6.124], [4.038, 8.057, 11.357], [7.296, 5.377, 16.438], [2.633, 3.174, 11.999], [3.218, 6.889, 12.013], [0.596, 0.721, 8.376], [6.743, 1.856, 12.111], [6.975, 4.02, 15.6], [3.448, 6.298, 5.516], [4.139, 8.991, 5.225], [4.471, 8.053, 14.461], [2.011, 10.069, 10.942], [6.975, 2.527, 10.638], [2.056, 1.378, 8.694], [9.257, 8.251, 12.132], [9.232, 8.374, 9.709], [3.308, 9.525, 11.804], [9.438, 3.79, 14.898], [4.566, 4.438, 13.268], [10.12, 4.885, 10.271], [1.095, 0.579, 11.732], [1.498, 8.148, 5.096], [10.365, 4.466, 8.683], [8.028, 3.006, 14.848], [6.758, 9.815, 5.465], [2.825, 8.132, 7.306], [5.962, 3.351, 9.62], [8.307, 6.558, 7.976], [2.994, 7.885, 5.699], [4.025, 8.058, 9.741], [2.739, 0.346, 9.716], [4.229, 3.428, 12.079], [8.932, 0.849, 6.515], [5.461, 8.471, 12.042], [9.318, 9.075, 5.198], [3.603, 5.219, 6.776], [0.397, 2.699, 6.768], [4.455, 2.186, 7.163], [5.073, 0.924, 6.326], [4.798, 3.91, 10.62], [5.734, 8.859, 16.579], [5.297, 2.321, 8.562], [10.45, 8.149, 7.305], [1.056, 3.74, 7.877], [7.09, 8.799, 14.428], [9.045, 8.014, 8.135], [8.076, 9.159, 7.557], [2.114, 5.688, 23.844], [5.67, 9.878, 20.227], [9.109, 5.688, 23.841], [9.195, 8.636, 18.461], [3.793, 4.446, 18.305], [3.808, 5.928, 19.74], [0.73, 2.342, 13.678], [7.37, 0.831, 19.857], [9.102, 2.879, 23.9], [2.108, 0.438, 23.85], [0.36, 1.73, 23.478], [0.364, 0.476, 21.895], [7.274, 10.414, 16.09], [9.116, 9.567, 22.381], [9.114, 0.439, 23.852], [0.36, 3.202, 22.092], [3.861, 6.978, 23.477], [2.324, 9.472, 16.633], [9.426, 0.018, 14.073], [5.611, 8.128, 23.904], [7.264, 6.128, 19.763], [5.607, 0.438, 23.837], [2.088, 8.68, 18.594], [7.369, 0.471, 21.894], [2.112, 4.316, 22.373], [9.178, 7.006, 19.889], [2.374, 2.176, 16.666], [2.122, 9.896, 20.266], [3.644, 0.695, 16.489], [5.692, 1.937, 20.211], [9.107, 4.313, 22.375], [7.347, 5.724, 21.894], [0.425, 5.988, 19.54], [5.506, 8.59, 18.626], [7.331, 7.72, 18.444], [5.604, 4.318, 22.377], [2.114, 2.88, 23.901], [0.407, 7.54, 18.117], [2.111, 8.13, 23.903], [2.146, 6.57, 15.333], [2.297, 1.867, 19.562], [7.266, 10.339, 18.1], [7.366, 8.448, 22.092], [9.163, 1.832, 20.41], [5.607, 5.686, 23.855], [5.531, 7.142, 20.089], [3.849, 0.469, 21.889], [0.92, 8.87, 13.89], [5.612, 9.559, 22.374], [5.604, 2.878, 23.901], [1.962, 4.564, 20.132], [3.862, 8.444, 22.084], [8.987, 9.808, 20.18], [3.856, 1.729, 23.47], [4.055, 0.862, 19.814], [3.858, 3.192, 22.076], [5.652, 4.679, 20.268], [7.361, 6.977, 23.479], [0.364, 8.448, 22.082], [0.366, 5.725, 21.89], [7.354, 3.198, 22.082], [0.493, 0.822, 19.831], [0.364, 6.982, 23.472], [2.113, 9.566, 22.375], [3.866, 5.721, 21.893], [0.009, 5.314, 15.559], [3.871, 10.01, 18.33], [2.891, 0.068, 14.366], [7.357, 1.732, 23.473], [9.116, 8.128, 23.904], [0.042, 2.575, 18.572], [9.139, 4.487, 19.988], [7.999, 1.667, 15.744], [4.745, 1.711, 17.859], [0.847, 0.426, 13.678], [9.333, 8.575, 14.396], [5.062, 1.992, 12.392], [8.865, 9.064, 16.384], [3.817, 7.451, 18.281], [7.339, 8.55, 11.281], [6.824, 0.222, 12.123], [6.721, 6.996, 10.026], [1.263, 4.772, 13.667], [4.901, 10.334, 13.275], [6.674, 5.191, 17.951], [0.841, 4.969, 17.622], [5.682, 3.412, 18.539], [0.353, 10.038, 18.388], [3.116, 5.747, 13.699], [8.841, 5.7, 16.705], [5.367, 0.535, 15.222], [2.021, 3.426, 18.219], [2.055, 7.104, 20.003], [2.524, 8.479, 14.993]]}, "structure_after_r2SCAN": {"cell_angstrom": [10.5, 10.5, 29.0], "elements": "Si Si O O O Si O Si Si O O Si O O Si O O O O O O Si O O Si Si Si Si O O O Si O O O O Si O Si O O O O O Si O O O Si O O Si O Si O O Si O O O Si O Si O O O O O Si O Si O O O O Hf O Hf O Hf O O Hf O Hf Hf O O Hf O O O Hf O Hf O Hf O O O Hf O Hf O Hf Hf O Hf O O O O O O O O O O O O Hf O O O O Hf Hf O O Hf O O O Hf Hf Hf O Hf O O Hf O O O O O Sn Sn O O O In O O O In O O In O In O O Sn O Sn", "tags": "0110110001000111101101101011110110011101111111001001001110100000110001002121111122221222211212122111112211122121112121212212121212222122211122111111111111111111111111", "positions_angstrom": [[5.265, 9.789, 6.152], [7.518, 5.815, 9.246], [7.896, 2.619, 18.304], [4.364, 3.748, 6.556], [8.541, 5.111, 10.324], [9.304, 3.012, 18.989], [2.082, 4.79, 7.207], [4.171, 7.804, 8.165], [0.012, 1.104, 6.878], [6.568, 6.429, 15.317], [4.382, 6.175, 7.884], [0.307, 8.926, 5.887], [2.952, 1.602, 7.361], [1.186, 8.683, 10.498], [10.348, 7.862, 10.821], [7.656, 2.569, 13.128], [9.912, 6.641, 14.25], [5.263, 8.869, 7.529], [0.273, 6.331, 10.61], [0.219, 3.812, 11.353], [6.665, 4.502, 8.677], [6.07, 7.904, 14.998], [1.811, 2.923, 9.093], [0.81, 10.486, 5.99], [1.266, 3.452, 12.572], [8.231, 9.89, 6.124], [4.064, 8.013, 11.323], [7.437, 5.354, 16.194], [2.737, 3.091, 11.911], [3.361, 6.771, 11.978], [0.596, 0.721, 8.376], [6.887, 1.788, 11.949], [7.098, 3.984, 15.388], [3.448, 6.298, 5.516], [4.139, 8.991, 5.225], [4.582, 7.959, 14.29], [2.015, 10.014, 10.875], [7.086, 2.491, 10.498], [2.056, 1.378, 8.694], [9.327, 8.218, 12.07], [9.252, 8.378, 9.693], [3.269, 9.438, 11.767], [9.562, 3.77, 14.664], [4.676, 4.243, 13.308], [10.133, 4.862, 10.268], [1.056, 0.497, 11.648], [1.498, 8.148, 5.096], [10.365, 4.466, 8.683], [8.164, 2.979, 14.656], [6.758, 9.815, 5.465], [2.825, 8.132, 7.306], [6.012, 3.334, 9.589], [8.307, 6.558, 7.976], [2.994, 7.885, 5.699], [4.013, 8.048, 9.72], [2.763, 0.342, 9.695], [4.33, 3.334, 12.043], [8.932, 0.849, 6.515], [5.483, 8.544, 11.922], [9.318, 9.075, 5.198], [3.603, 5.219, 6.776], [0.397, 2.699, 6.768], [4.455, 2.186, 7.163], [5.073, 0.924, 6.326], [4.908, 3.91, 10.633], [5.932, 8.813, 16.314], [5.297, 2.321, 8.562], [10.45, 8.149, 7.305], [1.056, 3.74, 7.877], [7.231, 8.714, 14.131], [9.045, 8.014, 8.135], [8.076, 9.159, 7.557], [2.275, 5.68, 23.547], [5.834, 9.884, 19.935], [9.27, 5.68, 23.544], [9.369, 8.599, 18.208], [3.945, 4.434, 17.998], [3.982, 5.916, 19.44], [0.856, 2.3, 13.6], [7.528, 0.836, 19.568], [9.264, 2.87, 23.603], [2.269, 0.429, 23.553], [0.522, 1.721, 23.181], [0.526, 0.468, 21.597], [7.466, 10.38, 15.81], [9.277, 9.559, 22.084], [9.275, 0.431, 23.555], [0.521, 3.194, 21.795], [4.023, 6.97, 23.179], [2.459, 9.453, 16.391], [9.484, -0.04, 13.971], [5.772, 8.119, 23.606], [7.42, 6.127, 19.494], [5.768, 0.429, 23.54], [2.252, 8.65, 18.33], [7.53, 0.462, 21.597], [2.273, 4.307, 22.076], [9.35, 6.998, 19.622], [2.505, 2.157, 16.391], [2.272, 9.883, 19.972], [3.78, 0.683, 16.241], [5.852, 1.941, 19.922], [9.268, 4.305, 22.077], [7.508, 5.716, 21.597], [0.59, 5.966, 19.274], [5.671, 8.581, 18.354], [7.494, 7.717, 18.199], [5.766, 4.309, 22.08], [2.275, 2.872, 23.604], [0.578, 7.507, 17.836], [2.273, 8.122, 23.605], [2.267, 6.556, 15.21], [2.453, 1.842, 19.278], [7.407, 10.345, 17.804], [7.527, 8.44, 21.794], [9.318, 1.834, 20.131], [5.768, 5.677, 23.558], [5.681, 7.139, 19.814], [4.011, 0.46, 21.592], [1.013, 8.843, 13.744], [5.773, 9.551, 22.076], [5.765, 2.87, 23.604], [2.13, 4.542, 19.84], [4.024, 8.436, 21.786], [9.156, 9.82, 19.883], [4.018, 1.72, 23.173], [4.22, 0.853, 19.537], [4.02, 3.184, 21.778], [5.81, 4.668, 19.97], [7.522, 6.969, 23.181], [0.526, 8.44, 21.784], [0.527, 5.717, 21.592], [7.515, 3.19, 21.785], [0.632, 0.795, 19.536], [0.525, 6.973, 23.175], [2.274, 9.558, 22.078], [4.027, 5.713, 21.595], [0.158, 5.265, 15.371], [4.033, 9.999, 18.049], [3.002, 0.068, 14.176], [7.518, 1.723, 23.175], [9.278, 8.12, 23.607], [0.2, 2.548, 18.286], [9.308, 4.477, 19.697], [8.154, 1.662, 15.571], [4.888, 1.706, 17.586], [0.906, 0.394, 13.607], [9.452, 8.487, 14.208], [5.191, 1.892, 12.234], [8.994, 8.968, 16.155], [3.986, 7.436, 17.99], [7.403, 8.6, 11.247], [7.005, 0.17, 11.924], [6.766, 7.0, 10.046], [1.434, 4.722, 13.574], [4.966, 10.333, 13.088], [6.786, 5.21, 17.688], [0.998, 4.931, 17.364], [5.838, 3.399, 18.248], [0.505, 10.016, 18.091], [3.313, 5.649, 13.692], [8.979, 5.661, 16.491], [5.528, 0.49, 14.988], [2.185, 3.398, 17.957], [2.23, 7.079, 19.718], [2.649, 8.438, 14.774]]}, "run_times": ["melt and quench of 2 cells with the learned potential PET-MAD, 64 runs (166 atoms): 2,500 to 6,075 s each on 4 vCPUs (AMD EPYC, Intel Xeon).", "r²SCAN relaxation, 127 runs (166 atoms): 131 to 1,155 s each on 16 vCPUs (AMD EPYC, Intel Xeon).", "HSE06 single point, 4 runs (166 atoms): 437 to 1,219 s each on 16 vCPUs (AMD EPYC, Intel Xeon)."]}